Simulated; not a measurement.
{"formula": "ScGe3", "space_group": "Cmcm", "property": "relaxed structure and formation energy", "method": {"name": "r²SCAN", "program": "dft", "known_error": "On alloys and other crystals with few anions or none in our tests, it missed measured formation enthalpies by 0.05 eV per atom and volumes by 1.5% on average. Its competing phases and elements may have used one too. Put on one zero, their energies agreed within 0.13 meV per atom in nine of ten, but about one magnetic run in fifty ended in another state."}, "notes": ["A learned potential took the relaxation's first steps, and DFT finished it. No distortion of lower symmetry was looked for, except any that an order of spins or orbitals brings, so the crystal may be unstable against one.", "The hull is built from a list of measured and predicted phases of these elements, in the same method. Most of those were relaxed by a learned potential and then loosely by DFT, which in a few left the potential's cell as it was.", "In our tests the cohesive energies of 22 transition metals missed by 0.4 eV per atom on average, and a compound carries its elements' errors in proportion.", "The states at the Fermi level are averaged over about 0.1 eV.", "A label such as Ge1 counts that element's sites, in the structure's order.", "The formation energy is relative to hcp Sc (ferromagnetic in r²SCAN, unlike the real metal; the moments lower it by about 40 meV per atom) and diamond Ge.", "Our list of phases has no other structure of this formula, so none was compared."], "values": {"formation_energy_eV_per_atom": -0.384, "energy_above_hull_meV_per_atom": 63, "cohesive_energy_eV_per_atom": 4.3, "band_gap_eV": 0.0, "states_at_fermi_level_per_eV_per_atom": 0.31, "unenhanced_sommerfeld_coefficient_mJ_per_K2_per_mol_of_atoms": 0.74, "density_g_per_cm3": 5.91, "volume_Å3_per_atom": 18.47, "magnetic_order": "none", "dimensions_of_bonding": 3, "is_polar": false, "nearest_neighbours_Å": {"Ge–Ge": 2.5, "Sc–Ge": 2.84}, "neighbours": {"Sc": "10 Ge at 2.84 to 3.12 Å", "Ge1": "2 Ge at 2.53 Å (98° apart) and 6 Sc (4 at 2.84 and 2 at 3.12 Å)", "Ge2": "5 Ge (1 at 2.50 and 4 at 2.73 Å) and 2 Sc at 2.85 Å", "Ge3": "5 Ge (1 at 2.50 and 4 at 2.73 Å) and 2 Sc at 2.86 Å"}, "shortest_distances_of_other_pairs_Å": {"Sc–Sc": 3.76}, "lowest_mixture_of_other_formulas": [{"formula": "ScGe", "space_group": "Cmcm", "share_of_atoms": 0.5, "formation_energy_eV_per_atom": -0.895, "structure_is_from": "the Materials Project"}, {"formula": "Ge", "share_of_atoms": 0.5}], "energy_above_that_mixture_meV_per_atom": 63}, "structure": {"cell": {"a": 3.878, "b": 19.889, "c": 3.831}, "sites": [["Sc", "4c", 0, 0.0812, 0.25], ["Ge", "4c", 0, 0.4585, 0.25], ["Ge", "4c", 0, 0.6865, 0.25], ["Ge", "4c", 0, 0.812, 0.25]], "relaxed_in": "r²SCAN", "before_relaxation": {"source": "a calculated one from the Alexandria database", "space_group": "Cmcm", "cell": {"a": 3.914, "b": 19.823, "c": 3.868}, "sites": [["Sc", "4c", 0, 0.0792, 0.25], ["Ge", "4c", 0, 0.4568, 0.25], ["Ge", "4c", 0, 0.6854, 0.25], ["Ge", "4c", 0, 0.8134, 0.25]]}}, "notes_on_the_results": {"notes": ["The relaxed crystal is itself among the listed phases, one built by analogy with a form of YGe₃.", "No lower state came from starting with parallel or opposed spins."]}, "run_times": {"relaxation_and_ground_state": ["The learned potential PET-MAD, first guess at the structure, which DFT may not use (8 atoms): 12 s on 4 vCPUs (AMD EPYC).", "r²SCAN single point, 8 runs (8 atoms): from 9 s (243 k-points, light settings) to 26 s (243 k-points, spin-polarised, light settings) on 4 vCPUs (AMD EPYC), summing to 1.9 min.", "r²SCAN single point, 4 runs (16 atoms, spin-polarised, light settings): from 8 s to 14 s (both of those: 120 k-points) on 16 vCPUs (AMD EPYC), summing to 39 s.", "r²SCAN relaxation (8 atoms, 240 k-points, 5 steps): 8 s on 16 vCPUs (AMD EPYC).", "r²SCAN single point with band energies (8 atoms, 280 k-points, bands at 280 k-points): 11 s on 16 vCPUs (AMD EPYC).", "Together these used 24 vCPU-minutes."]}}